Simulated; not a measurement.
{"material": "amorphous Si₈₄B₁₆ oxide", "family": "silicate glasses and oxynitrides", "design": {"base": "Si", "second": "B", "second_percent": 16, "third": null, "third_percent": 0, "fourth": null, "fourth_percent": 0, "nitrogen": 0}, "nominal_atomic_percent": {"B": 5.48, "O": 65.75, "Si": 28.77}, "method": "One cell of this glass, which learned potentials quenched from the melt and DFT then relaxed. One cell's values scatter about the glass's. Springs kept the hot anions from pairing. So fast a quench leaves more disorder than a real glass has, and the composition may really crystallise or unmix. VASP then calculated the cells in r²SCAN+rVV10 at one k-point, without spin. A learned potential proposes how the ions follow a strain or a field, and directions in which it slides are pinned. That can leave one cell's modulus a fifth too high. The moduli are Voigt's averages, an upper bound. Neighbours are counted within 1.32 times the cation's usual distance to its three nearest anions, and their means are over the cations. The mean bond length averages each kind of bond's median. The formation energy is from the elements' crystals and molecules, with no correction. The electrons' responses are plain r²SCAN's. The spectrum is of independent electrons on a finer mesh, with the empty bands raised by HSE06's shift. Tauc's line is fitted where α is 30,000 to 200,000 per cm, and no gap is given where it ends well below the cells' lowest transitions. The index is at 633 nm, from ε∞ in a finite field, with that spectrum's dispersion.", "check_against_measurements": {"summary": "Against measurements on dense films and bulk glasses of oxides and oxynitrides, this method's mean error, and its root-mean-square error in a change, were: density 1% low and 5% (45 cases); Young's modulus 18% low and 21% (29 cases); index 1% high and 3% (34 cases); dielectric constant κ 3% low and 37% (76 cases); Tauc gap 13% low and 23% (31 cases, and 1 with no value). Over amorphous materials of all sorts, they were 1% high and 2% for 50 bond lengths, and 1% high and 13% for 53 coordination numbers. No formation energy or thermal conductivity was compared.", "properties": {"density": {"bar": "met", "least_change_taken_as_resolved": "12%"}, "Young's modulus": {"bar": "missed, with an error in a change of 21% (23% among films), against a bar of 11% and 64% for predicting no change", "least_change_taken_as_resolved": "26%"}, "refractive index": {"bar": "missed, with an error in a change of 4.1% among films, against a bar of 3.5% and 19% for predicting no change", "least_change_taken_as_resolved": "7%"}, "dielectric constant κ": {"bar": "missed, with an error in a change of 37% (45% among films), against a bar of 15% and 90% for predicting no change", "least_change_taken_as_resolved": "57%"}, "Tauc gap": {"bar": "missed, with an error in a change of 23%, against a bar of 9% and 39% for predicting no change", "least_change_taken_as_resolved": "26%"}, "mean bond length": {"bar": "missed, with an error in a change of 2.7% among films, against a bar of 2% and 22% for predicting no change", "least_change_taken_as_resolved": "4%"}, "mean coordination number": {"bar": "missed, with an error in a change of 13% (15% among films), against a bar of 10% and 69% for predicting no change", "least_change_taken_as_resolved": "17%"}}}, "atoms_in_the_cell": {"B": 6, "O": 67, "Si": 29}, "density_g_per_cm3": 2.057, "youngs_modulus_gpa": 45.633, "mean_coordination": 3.8, "mean_bond_length_angstrom": 1.584, "formation_energy_ev_per_atom": -2.888, "bulk_modulus_gpa": 26.75, "shear_modulus_gpa": 18.769, "failures": [], "structure_from_the_learned_potential": {"cubic_cell_side_angstrom": 11.626, "positions_angstrom": {"B": [[1.005, 3.539, 9.954], [2.851, 2.055, 3.785], [9.351, 8.455, 6.865], [2.279, 2.233, 8.219], [6.225, 10.628, 2.451], [11.204, 0.27, 1.41]], "O": [[6.369, 6.469, 8.705], [9.025, 8.302, 5.532], [6.63, 1.588, 0.394], [6.611, 3.447, 10.266], [7.533, 4.044, 1.178], [3.609, 9.428, 10.802], [0.247, 4.179, 1.701], [1.459, 2.454, 9.277], [11.041, 8.831, 3.878], [7.511, 10.355, 8.275], [5.875, 10.751, 6.317], [9.29, 0.243, 7.075], [10.492, 6.358, 4.576], [9.306, 4.251, 3.319], [9.423, 11.564, 9.652], [2.327, 5.252, 5.707], [4.1, 10.795, 4.403], [8.056, 3.85, 8.086], [2.459, 3.31, 4.018], [0.13, 4.185, 4.564], [8.725, 7.652, 7.793], [11.051, 11.156, 2.54], [4.565, 3.863, 5.71], [5.12, 3.598, 1.032], [10.703, 8.004, 1.044], [0.092, 3.26, 10.922], [5.066, 9.598, 8.644], [1.412, 4.816, 9.652], [1.05, 9.114, 11.205], [5.404, 11.376, 10.546], [8.239, 10.387, 0.092], [3.702, 1.859, 2.729], [4.112, 5.564, 7.651], [3.968, 1.453, 0.242], [5.374, 11.284, 1.605], [0.243, 1.48, 1.414], [5.378, 1.391, 5.329], [1.752, 6.045, 0.388], [2.29, 7.403, 9.692], [6.503, 11.101, 3.714], [2.72, 3.258, 7.445], [6.805, 9.473, 2.016], [2.371, 1.078, 4.607], [6.418, 8.285, 6.856], [4.377, 5.541, 10.402], [2.601, 0.924, 7.968], [9.536, 5.668, 1.168], [9.768, 2.96, 1.021], [9.554, 4.295, 5.921], [1.53, 10.331, 3.844], [6.14, 8.922, 11.03], [7.42, 5.794, 6.405], [10.673, 11.459, 0.242], [2.005, 9.995, 8.842], [10.938, 11.079, 5.173], [10.204, 9.234, 10.428], [8.924, 7.596, 2.955], [2.595, 3.674, 1.101], [2.325, 10.608, 6.309], [7.15, 3.274, 5.67], [0.212, 11.465, 7.621], [11.513, 6.886, 10.408], [1.907, 5.581, 3.029], [5.669, 2.786, 7.773], [8.108, 7.744, 0.51], [10.251, 9.414, 7.222], [7.509, 1.353, 8.775]], "Si": [[8.406, 0.077, 8.428], [6.498, 3.21, 0.276], [4.913, 5.845, 9.017], [9.632, 10.655, 10.945], [2.232, 8.996, 10.097], [9.866, 7.799, 4.243], [5.678, 2.769, 6.115], [1.676, 4.935, 1.549], [11.366, 2.911, 0.823], [6.963, 2.86, 8.791], [9.036, 4.232, 1.708], [1.797, 11.155, 7.736], [9.324, 7.234, 1.43], [8.071, 4.304, 6.519], [6.211, 9.754, 7.508], [3.401, 4.485, 6.655], [7.298, 9.128, 0.503], [10.589, 10.947, 6.743], [3.824, 2.676, 1.312], [5.35, 0.59, 0.29], [1.662, 4.641, 4.35], [11.539, 10.358, 3.847], [2.575, 11.106, 4.791], [11.27, 8.293, 11.18], [10.257, 4.761, 4.542], [7.25, 7.024, 7.432], [5.484, 11.445, 4.924], [5.061, 9.826, 10.25], [1.396, 6.24, 10.432]]}}, "structure_relaxed_by_dft": {"cubic_cell_side_angstrom": 11.635, "positions_angstrom": {"B": [[1.04, 3.537, 9.978], [2.852, 2.052, 3.801], [9.362, 8.459, 6.875], [2.3, 2.223, 8.233], [6.239, 10.637, 2.445], [11.21, 0.267, 1.422]], "O": [[6.369, 6.473, 8.709], [9.041, 8.292, 5.539], [6.631, 1.597, 0.384], [6.594, 3.446, 10.259], [7.542, 4.049, 1.159], [3.612, 9.444, 10.812], [0.248, 4.179, 1.725], [1.508, 2.449, 9.315], [11.049, 8.828, 3.879], [7.519, 10.367, 8.286], [5.893, 10.771, 6.32], [9.297, 0.246, 7.074], [10.489, 6.354, 4.552], [9.308, 4.242, 3.313], [9.437, 11.585, 9.656], [2.315, 5.247, 5.727], [4.111, 10.783, 4.411], [8.022, 3.861, 8.075], [2.435, 3.295, 4.051], [0.119, 4.186, 4.575], [8.731, 7.655, 7.806], [11.062, 11.151, 2.545], [4.559, 3.867, 5.709], [5.124, 3.601, 1.033], [10.707, 8.012, 1.039], [0.141, 3.26, 10.96], [5.064, 9.621, 8.643], [1.424, 4.822, 9.669], [1.054, 9.115, 11.219], [5.398, 11.396, 10.551], [8.246, 10.401, 0.075], [3.715, 1.883, 2.745], [4.116, 5.547, 7.671], [3.963, 1.459, 0.252], [5.388, 11.304, 1.604], [0.237, 1.482, 1.443], [5.372, 1.389, 5.317], [1.742, 6.051, 0.398], [2.299, 7.41, 9.707], [6.513, 11.11, 3.712], [2.725, 3.245, 7.445], [6.817, 9.485, 1.999], [2.387, 1.058, 4.612], [6.433, 8.304, 6.866], [4.386, 5.556, 10.424], [2.614, 0.912, 7.973], [9.543, 5.678, 1.172], [9.782, 2.974, 1.005], [9.543, 4.305, 5.921], [1.534, 10.327, 3.851], [6.148, 8.939, 11.02], [7.414, 5.811, 6.402], [10.679, 11.473, 0.249], [2.004, 9.997, 8.85], [10.951, 11.077, 5.177], [10.222, 9.252, 10.431], [8.921, 7.614, 2.947], [2.593, 3.682, 1.112], [2.33, 10.604, 6.316], [7.14, 3.282, 5.66], [0.219, 11.473, 7.621], [11.526, 6.893, 10.412], [1.91, 5.578, 3.048], [5.66, 2.767, 7.763], [8.119, 7.753, 0.489], [10.252, 9.429, 7.232], [7.514, 1.357, 8.773]], "Si": [[8.415, 0.082, 8.432], [6.497, 3.221, 0.263], [4.916, 5.85, 9.032], [9.646, 10.674, 10.949], [2.236, 9.004, 10.109], [9.867, 7.802, 4.238], [5.669, 2.767, 6.104], [1.674, 4.942, 1.564], [11.384, 2.913, 0.839], [6.949, 2.855, 8.784], [9.042, 4.238, 1.7], [1.804, 11.156, 7.742], [9.326, 7.245, 1.424], [8.056, 4.317, 6.51], [6.219, 9.772, 7.514], [3.398, 4.48, 6.666], [7.308, 9.138, 0.485], [10.599, 10.958, 6.749], [3.824, 2.687, 1.32], [5.348, 0.6, 0.29], [1.654, 4.637, 4.368], [11.551, 10.354, 3.851], [2.584, 11.095, 4.797], [11.279, 8.3, 11.184], [10.254, 4.757, 4.539], [7.254, 7.035, 7.441], [5.493, 11.449, 4.922], [5.062, 9.845, 10.251], [1.402, 6.245, 10.445]]}}, "run_times": ["melt and quench on the learned potential PET-MAD-S 1.6, 6 runs (97 to 102 atoms): 2,787 to 5,733 s each on 4 vCPUs (AMD EPYC, Intel Xeon).", "r²SCAN+rVV10 relaxation in VASP, 6 runs (97 to 102 atoms): 210 to 390 s each on 16 vCPUs (AMD EPYC, Intel Xeon).", "r²SCAN response to a field in VASP, 4 runs (97 to 102 atoms): 854 to 2,209 s each on 16 vCPUs (AMD EPYC, Intel Xeon).", "r²SCAN response to a field in VASP (again, by damped steps, as the Born charges had missed their sum rule), 3 runs (97 to 102 atoms): 1,022 to 3,538 s each on 16 vCPUs (AMD EPYC, Intel Xeon).", "r²SCAN+rVV10 force constants in VASP, 4 runs (97 to 102 atoms): 629 to 827 s each on 16 vCPUs (AMD EPYC, Intel Xeon).", "r²SCAN+rVV10 elastic constants in VASP, 6 runs (97 to 102 atoms): 660 to 965 s each on 16 vCPUs (AMD EPYC, Intel Xeon).", "HSE06 levels in VASP, 4 runs (97 to 102 atoms): 113 to 166 s each on 16 vCPUs (AMD EPYC, Intel Xeon).", "r²SCAN optical spectrum in VASP, 4 runs (97 to 102 atoms): 359 to 608 s each on 16 vCPUs (AMD EPYC, Intel Xeon)."]}